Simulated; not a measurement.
{"formula": "AuGeSiP3", "space_group": "Cm", "property": "lattice thermal conductivity", "of": {"temperature_K": 600}, "method": {"name": "the phonons' Boltzmann equation with three-phonon, four-phonon and isotope scattering but none by electrons, and wave-like tunnelling between branches, on forces from r²SCAN", "program": "The DFT code, phono3py 4.13 and FourPhonon 1.3, with our own scripts for the force constants", "known_error": "In our test on six metals, against the lattice's part in published calculations that have the electrons' scattering, three came within 15% and three were about 2 to 4 times too high, and four carbides and nitrides that we checked for their high values were 4 to 9 times too high."}, "notes": ["Ge and Si are ordered here on sites with like surroundings, over which a real sample may mix them at random. The conductivity is the ordered model's. Scattering by disorder is left out, so the disordered alloy's may be several times lower, above all where it mixes unlike masses.", "The conductivity is a mean over directions, for the perfect lattice as it is at 0 K, whether or not that survives to this temperature.", "The force constants were fitted to the forces in 244 randomly displaced supercells, without the long-range forces of Born charges, which need a gap.", "In r²SCAN the crystal has no gap, or one of under 0.1 eV. Heat that electrons carry, which is most of a good metal's, is left out, and so is their scattering of phonons. In our test, InAs, InSb and black phosphorus, whose calculated gaps are under 0.1 eV, came within 13% of their measured conductivities. Cu, TiC and θ-TaN came within 15% of the lattice's part in published calculations that have that scattering, but W was 4 times as high. Al was about 2 to 3.5 times as high as published even without it. TiN, HfN, TaC and NbC, which were checked for their high values, were 4 to 9 times as high as published lattice parts.", "The strongest bonds set the cubic forces' share, which says little of a loosely held atom.", "The carriers' medians are weighted by the heat that each mode carries, and that of the free path needn't be the product of the other two. These medians follow whichever modes still carry the heat, so more scattering can raise them.", "Branches are counted from the lowest at each wavevector.", "The phonons' mesh has 2,210 wavevectors, and a listed mode's share of the heat is that of all its equivalent wavevectors together. The modes nearest Γ also stand for the longer waves that the mesh misses, so their shares, and those of the lowest frequencies, depend on the mesh. The four-phonon rates are sampled at random, so the lifetime and share of a mode that is scattered mostly that way can be far off.", "Tunnelling between branches is in the conductivity, and is left out of the shares of the heat and of the medians.", "An element's sites are numbered in the order in which the structure lists them.", "The heat capacity and the diffusivity too are the vibrations' alone.", "The supercells' electrons are smeared by 0.2 eV, which weakens any anomaly that comes from the Fermi surface.", "Wavevectors q are in the reciprocal axes of the conventional cell.", "The values leave out spin–orbit coupling."], "caution": "The crystal's structure or ground state is in some doubt; see the notes after the results.", "values": {"conductivity_W_per_m_K": 3.3, "conductivity_by_axis_W_per_m_K": {"a": 2.6, "b": 4.6, "c": 2.6}, "principal_conductivities_W_per_m_K": [2.5, 2.8, 4.6], "isotopically_pure_conductivity_W_per_m_K": 3.3, "conductivity_in_100_nm_grains_W_per_m_K": 2.0, "conductivity_by_axis_within_one_100_nm_grain_W_per_m_K": {"a": 1.1, "b": 3.6, "c": 1.1}, "frequency_below_which_heat_is_carried_in_100_nm_grains_cm-1": {"50%": 74, "90%": 187}, "percent_of_heat_by_the_lowest_three_branches_in_100_nm_grains": 47, "lattice_thermal_diffusivity_mm2_per_s": 1.6, "isochoric_heat_capacity_MJ_per_m3_K": 2.01, "heat_carriers": {"median_free_path_nm": 56, "median_speed_km_per_s": 2.7, "median_lifetime_ps": 21, "percent_of_heat_capacity_that_carries_half_the_heat": 0.34}, "frequency_below_which_heat_is_carried_cm-1": {"50%": 35, "90%": 152}, "percent_of_heat_by_frequency_cm-1": {"0 to 25": 26, "25 to 50": 38, "50 to 75": 6, "75 to 100": 7, "100 to 125": 6, "125 to 150": 6, "150 to 175": 4, "175 to 200": 2, "200 to 225": 1, "over 225": 4}, "percent_of_heat_by_branch": {"1": 16, "2": 35, "3": 17, "4": 12, "5": 2, "6": 4, "7 to 18": 14}, "modes_that_carry_the_most_heat": [{"branch": 2, "at": "q = (0, 0, 1/13)", "equivalent_wavevectors": 2, "frequency_cm-1": 16, "speed_km_per_s": 3.1, "lifetime_ps": 270, "percent_of_heat": 4.3}, {"branch": 3, "at": "q = (0, 0, 1/13)", "equivalent_wavevectors": 2, "frequency_cm-1": 27, "speed_km_per_s": 5.0, "lifetime_ps": 97, "percent_of_heat": 4.2}, {"branch": 2, "at": "q = (1/5, 0, 0)", "equivalent_wavevectors": 2, "frequency_cm-1": 19, "speed_km_per_s": 3.2, "lifetime_ps": 200, "percent_of_heat": 3.8}, {"branch": 2, "at": "q = (1/5, 0, −1/13)", "equivalent_wavevectors": 2, "frequency_cm-1": 17, "speed_km_per_s": 2.8, "lifetime_ps": 240, "percent_of_heat": 3.6}, {"branch": 3, "at": "q = (1/5, 0, 0)", "equivalent_wavevectors": 2, "frequency_cm-1": 32, "speed_km_per_s": 4.9, "lifetime_ps": 80, "percent_of_heat": 3.6}, {"branch": 3, "at": "q = (1/5, 0, −1/13)", "equivalent_wavevectors": 2, "frequency_cm-1": 31, "speed_km_per_s": 4.8, "lifetime_ps": 73, "percent_of_heat": 3.3}, {"branch": 2, "at": "q = (0, 1/17, 1/13)", "equivalent_wavevectors": 4, "frequency_cm-1": 22, "speed_km_per_s": 3.0, "lifetime_ps": 92, "percent_of_heat": 2.5}, {"branch": 2, "at": "q = (0, 1/17, 0)", "equivalent_wavevectors": 2, "frequency_cm-1": 17, "speed_km_per_s": 3.4, "lifetime_ps": 110, "percent_of_heat": 2.4}], "heat_capacity_weighted_anharmonic_linewidth_percent_of_frequency": 3.1, "cubic_forces_at_classical_thermal_displacements_percent_of_harmonic": 25, "four_phonon_percent_of_heat_carrying_phonons_scattering": 19, "tunnelling_percent_of_conductivity": 4}, "structure": {"cell": {"a": 12.633, "b": 3.796, "c": 5.508, "beta": 115.67}, "sites": [["Au", "2a", 0, 0, 0], ["Ge", "2a", 0.3338, 0, 0.3345], ["Si", "2a", 0.664, 0, 0.6634], ["P", "2a", 0.17, 0, 0.9095], ["P", "2a", 0.5036, 0, 0.2789], ["P", "2a", 0.8255, 0, 0.5839]], "relaxed_in": "r²SCAN", "starting_structure": "a calculated one from the Open Quantum Materials Database"}, "ground_state": {"method": "r²SCAN", "program": "dft", "energy_above_hull_meV_per_atom": 61, "magnetic_order": "none"}, "notes_on_the_results": {"notes": ["The direction of the lowest principal value lies 30° from c.", "The conductivity would be 25% higher without four-phonon scattering, and 2% lower in the relaxation-time approximation.", "Our own correction for the longest sound waves, which phono3py's mesh samples poorly, gives 15% of the conductivity.", "The grains' walls are taken to scatter every phonon. The conductivity in grains includes 0.13 W/(m K) of tunnelling, which was calculated again with the walls' scattering added to the modes' widths. The values by axis within one grain include tunnelling.", "Tunnelling isn't calculated again for the mean values without four-phonon scattering and with one isotope of each element, but is held at 0.13 W/(m K).", "By the fitted force constants, the lowest optical mode at Γ is 45 cm⁻¹, moving the atoms mostly along b, with 42% of its kinetic energy on Au, 26% on Ge and 23% on P (11% on P1 and 11% on P3); and the lowest mode of the waves that double the cell, at the zone-boundary point q = (1, 0, 0), is 32 cm⁻¹, moving the atoms mostly along b, with 92% of its kinetic energy on Au. Under 40 cm⁻¹ the fit can be off by tens of cm⁻¹, and can hide a weak instability. A mode can be low because its atoms are heavy, so these shares needn't show which atom is held most loosely. But a separate calculation by frozen waves gave 34 cm⁻¹ for the lowest optical mode at Γ. So at least one of the two calculations is off there, and the conductivity may be too.", "A separate calculation of its harmonic spectrum, by frozen waves, found no imaginary mode at its own wavevectors.", "The remaining notes are on the crystal's structure and ground state.", "The ground state's bands, in r²SCAN, touch or overlap only slightly, and that functional can close a real gap."]}, "run_times": {"this_property": ["Drawing of randomly displaced supercells: 2 s on 4 vCPUs (AMD EPYC).", "r²SCAN single point, 234 runs: from 5 s (18 atoms, 48 k-points) to 36 s (30 atoms, 96 k-points) on 16 vCPUs (AMD EPYC), summing to 48 min.", "r²SCAN single point, 14 runs (18 atoms, 45 k-points): 19 to 23 s each on 4 vCPUs (AMD EPYC), summing to 4.8 min.", "phono3py and FourPhonon, phonon Boltzmann transport with three-phonon scattering and randomly sampled four-phonon processes, after a fit of force constants to given forces (6 atoms, 2,210 three-phonon q-points): 8.4 min on 16 vCPUs (AMD EPYC).", "Together these used 15 vCPU-hours."]}}